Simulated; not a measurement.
{"formula": "RaSrHfSnO6", "space_group": "F-43m", "property": "Mössbauer parameters", "of": {"nucleus": "119Sn"}, "method": {"name": "r²SCAN", "program": "dft", "known_error": "In our tests its isomer shifts missed 27 measured ones by 0.12 mm/s on average, and its splittings were typically a quarter off, and too large for tin(II)."}, "notes": ["The parameters are for atoms at rest. Velocities are for the γ ray of 23.87 keV.", "The isomer shift is against CaSnO₃ or SnO₂, from the density at the nucleus by a straight line that is fitted to the measured shifts of 27 sites. How well it ranks similar crystals hasn't been tested.", "The values leave out spin–orbit coupling.", "The remaining notes are on the crystal's structure and ground state.", "Nearly all the compounds of Ra from which the hull is built are copies of like elements' compounds, so a missing competing phase is likelier than usual.", "The gap in r²SCAN is typically 20 to 30% too narrow, by our tests."], "values": {"sites": {"Sn": {"isomer_shift_mm_per_s": 0.03, "quadrupole_splitting_mm_per_s": 0}}}, "structure": {"cell": {"a": 8.29}, "sites": [["Ra", "4a", 0, 0, 0], ["Sr", "4b", 0.5, 0.5, 0.5], ["Hf", "4c", 0.25, 0.25, 0.25], ["Sn", "4d", 0.75, 0.75, 0.75], ["O", "24g", 0.5006, 0.25, 0.25]], "relaxed_in": "r²SCAN", "starting_structure": "a guess, made by putting other elements into another crystal's structure, with its cell estimated from like compounds, by learned potentials and a fit to DFT's volumes"}, "ground_state": {"method": "r²SCAN", "program": "dft", "energy_above_hull_meV_per_atom": 26, "magnetic_order": "none"}, "notes_on_the_results": {"notes": ["By Löwdin's projections, Sn's valence shell holds 0.74 s and 1.51 p electrons. These counts move charge from anions to cations, so they compare only between sites with like neighbours, and to about 0.03 electron. In a few test crystals an s electron was worth about +3.6 mm/s of shift, and a p electron −0.4."]}, "run_times": {"this_property": ["r²SCAN single point with electric field gradients (10 atoms, 7×7×7 k-mesh): 17 s on 4 vCPUs (Intel Xeon).", "r²SCAN single point (10 atoms, 7×7×7 k-mesh): 16 s on 4 vCPUs (Intel Xeon).", "Together these used 2.2 vCPU-minutes."]}}